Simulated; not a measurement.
{"series": "Core levels after a step on several surfaces: first InMe₃ binds at X–H and loses Me as CH₄; and in this step O₃ enters a C–H bond of the grafted group's Me", "what_changes": "the surface", "about": "These values are gathered from the members' own records, and the series may have further members that aren't given here. A pair of members is compared in the methods that have both. The methods disagree on it if two put it in opposite orders, each by more than any stated margin, and it's otherwise too close to tell if one is within that margin. Signs are counted likewise. A percentage is null where the mean size is within the margin. Agreement between methods doesn't show that they're right.", "quantities": [{"quantity": "In 3d5/2 binding energy from the clean face's vacuum level, in eV", "methods_and_checks": ["Plane-wave PAW DFT in VASP 6.6.1, as the difference of total energies with and without a core hole, corrected on a surface for the hole's periodic images. Each functional takes the same structure, which r²SCAN+rVV10 in our DFT code relaxed, mostly from a learned potential's proposal. Each element's binding energies are tied to one measured line, so the functionals' agreement on their size shows little, and it's their changes between members that test them. The runs have a frozen core, and on our test molecules r²SCAN's 2p shifts of Al, Si, P and S were on average 6 to 7% larger than all-electron PySCF's, by up to 0.6 eV, and some metals' were off by as large a share or more. A small shift whose initial- and final-state parts nearly cancel can be off by a larger one. A member with unlike atoms of an element gives the sort that its note names. Unless the quantity names an element, that atom can be of another element from one member to the next, as the one that binds comes first. Outside metals each face has its own zero, its vacuum level, so a change of binding energy between faces includes that of their potentials, and spectra wouldn't show it as it stands. Members can differ in their site and coverage, and their own records have the known errors."], "members": [{"member": "hydroxylated bixbyite In₂O₃(111), with 3.4 bridging OH per nm²", "note": "3d5/2 of In in C2H6InO3, bonded to 2 C, and to 2 O of the surface; its sort is unchecked against measurements", "r²SCAN": 449.23, "HSE06": 449.26, "PBEsol": 449.18}, {"member": "α-cristobalite SiO₂(101) with 4.9 single silanols per nm²", "note": "3d5/2 of In in C2H6InO3, bonded to 2 C, and to O of the surface; its sort is unchecked against measurements", "r²SCAN": 450.78, "HSE06": 450.82, "PBEsol": 450.7}], "agreement": {"margin": 0.1, "all methods": {"on_each_member's_sign": {"agree": 2, "disagree": 0}, "on_each_pair's_order": {"agree": 1, "disagree": 0}}, "HSE06 against r²SCAN": {"on_each_member's_sign": {"agree": 2, "disagree": 0}, "on_each_pair's_order": {"agree": 1, "disagree": 0}, "mean_difference": 0.035, "mean_absolute_difference_as_percent_of_the_mean_size": 0.0, "mean_absolute_difference_in_changes_between_members_as_percent_of_their_mean_size": 0.6}, "PBEsol against r²SCAN": {"on_each_member's_sign": {"agree": 2, "disagree": 0}, "on_each_pair's_order": {"agree": 1, "disagree": 0}, "mean_difference": -0.065, "mean_absolute_difference_as_percent_of_the_mean_size": 0.0, "mean_absolute_difference_in_changes_between_members_as_percent_of_their_mean_size": 1.9}}}, {"quantity": "O 1s binding energy from the clean face's vacuum level, in eV", "methods_and_checks": ["Plane-wave PAW DFT in VASP 6.6.1, as the difference of total energies with and without a core hole, corrected on a surface for the hole's periodic images. Each functional takes the same structure, which r²SCAN+rVV10 in our DFT code relaxed, mostly from a learned potential's proposal. Each element's binding energies are tied to one measured line, so the functionals' agreement on their size shows little, and it's their changes between members that test them. The runs have a frozen core, and on our test molecules r²SCAN's 2p shifts of Al, Si, P and S were on average 6 to 7% larger than all-electron PySCF's, by up to 0.6 eV, and some metals' were off by as large a share or more. A small shift whose initial- and final-state parts nearly cancel can be off by a larger one. A member with unlike atoms of an element gives the sort that its note names. Unless the quantity names an element, that atom can be of another element from one member to the next, as the one that binds comes first. Outside metals each face has its own zero, its vacuum level, so a change of binding energy between faces includes that of their potentials, and spectra wouldn't show it as it stands. Members can differ in their site and coverage, and their own records have the known errors."], "members": [{"member": "hydroxylated bixbyite In₂O₃(111), with 3.4 bridging OH per nm²", "note": "1s of O in C2H6InO3, bonded to 2 O; its own record has a doubt; its sort is unchecked against measurements. Its energy was slow to settle, probably as electrons drifted into a level that the hole pulls down, so every functional's value may include some or all of that transfer.", "r²SCAN": 539.09, "HSE06": 539.37, "PBEsol": 539.06}, {"member": "α-cristobalite SiO₂(101) with 4.9 single silanols per nm²", "note": "1s of O in C2H6InO3, bonded to H and O; its sort is unchecked against measurements", "r²SCAN": 538.78, "HSE06": 538.93, "PBEsol": 538.75}], "agreement": {"margin": 0.1, "all methods": {"on_each_member's_sign": {"agree": 2, "disagree": 0}, "on_each_pair's_order": {"agree": 1, "disagree": 0}}, "HSE06 against r²SCAN": {"on_each_member's_sign": {"agree": 2, "disagree": 0}, "on_each_pair's_order": {"agree": 1, "disagree": 0}, "mean_difference": 0.215, "mean_absolute_difference_as_percent_of_the_mean_size": 0.0, "mean_absolute_difference_in_changes_between_members_as_percent_of_their_mean_size": 41.9}, "PBEsol against r²SCAN": {"on_each_member's_sign": {"agree": 2, "disagree": 0}, "on_each_pair's_order": {"agree": 1, "disagree": 0}, "mean_difference": -0.03, "mean_absolute_difference_as_percent_of_the_mean_size": 0.0, "mean_absolute_difference_in_changes_between_members_as_percent_of_their_mean_size": 0.0}}}, {"quantity": "C 1s binding energy from the clean face's vacuum level, in eV", "methods_and_checks": ["Plane-wave PAW DFT in VASP 6.6.1, as the difference of total energies with and without a core hole, corrected on a surface for the hole's periodic images. Each functional takes the same structure, which r²SCAN+rVV10 in our DFT code relaxed, mostly from a learned potential's proposal. Each element's binding energies are tied to one measured line, so the functionals' agreement on their size shows little, and it's their changes between members that test them. The runs have a frozen core, and on our test molecules r²SCAN's 2p shifts of Al, Si, P and S were on average 6 to 7% larger than all-electron PySCF's, by up to 0.6 eV, and some metals' were off by as large a share or more. A small shift whose initial- and final-state parts nearly cancel can be off by a larger one. A member with unlike atoms of an element gives the sort that its note names. Unless the quantity names an element, that atom can be of another element from one member to the next, as the one that binds comes first. Outside metals each face has its own zero, its vacuum level, so a change of binding energy between faces includes that of their potentials, and spectra wouldn't show it as it stands. Members can differ in their site and coverage, and their own records have the known errors."], "members": [{"member": "hydroxylated bixbyite In₂O₃(111), with 3.4 bridging OH per nm²", "note": "1s of C in C2H6InO3, bonded to 2 H, O and In; its sort is unchecked against measurements", "r²SCAN": 289.84, "HSE06": 289.92, "PBEsol": 289.89}, {"member": "α-cristobalite SiO₂(101) with 4.9 single silanols per nm²", "note": "1s of C in C2H6InO3, bonded to 3 H and In; its sort is unchecked against measurements", "r²SCAN": 289.42, "HSE06": 289.48, "PBEsol": 289.5}], "agreement": {"margin": 0.1, "all methods": {"on_each_member's_sign": {"agree": 2, "disagree": 0}, "on_each_pair's_order": {"agree": 1, "disagree": 0}}, "HSE06 against r²SCAN": {"on_each_member's_sign": {"agree": 2, "disagree": 0}, "on_each_pair's_order": {"agree": 1, "disagree": 0}, "mean_difference": 0.07, "mean_absolute_difference_as_percent_of_the_mean_size": 0.0, "mean_absolute_difference_in_changes_between_members_as_percent_of_their_mean_size": 4.8}, "PBEsol against r²SCAN": {"on_each_member's_sign": {"agree": 2, "disagree": 0}, "on_each_pair's_order": {"agree": 1, "disagree": 0}, "mean_difference": 0.065, "mean_absolute_difference_as_percent_of_the_mean_size": 0.0, "mean_absolute_difference_in_changes_between_members_as_percent_of_their_mean_size": 7.1}}}, {"quantity": "shift from the substrate's own line, of a surface atom that the species has changed, in eV", "methods_and_checks": ["Plane-wave PAW DFT in VASP 6.6.1, as the difference of total energies with and without a core hole, corrected on a surface for the hole's periodic images. Each functional takes the same structure, which r²SCAN+rVV10 in our DFT code relaxed, mostly from a learned potential's proposal. Each element's binding energies are tied to one measured line, so the functionals' agreement on their size shows little, and it's their changes between members that test them. The runs have a frozen core, and on our test molecules r²SCAN's 2p shifts of Al, Si, P and S were on average 6 to 7% larger than all-electron PySCF's, by up to 0.6 eV, and some metals' were off by as large a share or more. A small shift whose initial- and final-state parts nearly cancel can be off by a larger one. A member with unlike atoms of an element gives the sort that its note names. Unless the quantity names an element, that atom can be of another element from one member to the next, as the one that binds comes first. Outside metals each face has its own zero, its vacuum level, so a change of binding energy between faces includes that of their potentials, and spectra wouldn't show it as it stands. Members can differ in their site and coverage, and their own records have the known errors."], "members": [{"member": "hydroxylated bixbyite In₂O₃(111), with 3.4 bridging OH per nm²", "note": "1s of surface O bonded to 3 In, and to In of the species; its sort is unchecked against measurements", "r²SCAN": 0.39, "HSE06": 0.39, "PBEsol": 0.37}, {"member": "α-cristobalite SiO₂(101) with 4.9 single silanols per nm²", "note": "1s of surface O bonded to Si, and to In of the species; its sort is unchecked against measurements", "r²SCAN": -1.47, "HSE06": -1.49, "PBEsol": -1.38}], "agreement": {"margin": 0.1, "all methods": {"on_each_member's_sign": {"agree": 2, "disagree": 0}, "on_each_pair's_order": {"agree": 1, "disagree": 0}}, "HSE06 against r²SCAN": {"on_each_member's_sign": {"agree": 2, "disagree": 0}, "on_each_pair's_order": {"agree": 1, "disagree": 0}, "mean_difference": -0.01, "mean_absolute_difference_as_percent_of_the_mean_size": 1.1, "mean_absolute_difference_in_changes_between_members_as_percent_of_their_mean_size": 1.1}, "PBEsol against r²SCAN": {"on_each_member's_sign": {"agree": 2, "disagree": 0}, "on_each_pair's_order": {"agree": 1, "disagree": 0}, "mean_difference": 0.035, "mean_absolute_difference_as_percent_of_the_mean_size": 5.9, "mean_absolute_difference_in_changes_between_members_as_percent_of_their_mean_size": 5.9}}}]}